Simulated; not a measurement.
{"formula": "In(TeO3)F", "space_group": "P2_1/c", "property": "large polarons", "method": {"name": "r²SCAN+rVV10, by Fröhlich's model and Feynman's solution of it, from the band masses, the Born charges and the vibrations at Γ, with the response to a field in r²SCAN", "program": "dft", "known_error": "In our tests on six simple semiconductors and halides, the electrons' coupling lay within 20% of the value that follows from measurements in five (listed by Devreese, arXiv:cond-mat/0004497) and was half of it in CuCl (whose measured phonon we took from memory), and holes, edges of d or f bands and compounds of Pb, Bi or Po weren't tested."}, "notes": ["Spin–orbit coupling is left out. Where an edge is made of the levels of In or Te, other than s levels, it can change that carrier's mass severalfold, and the other values change with the mass.", "Masses are in electron masses, at the polar phonons' energy from each band edge, and α is the Fröhlich coupling. The model leaves out short-range forces, which can trap a carrier whatever its α.", "Here k is in the reciprocal vectors of the cell that is given.", "The remaining notes are on the crystal's structure and ground state.", "The gap in r²SCAN+rVV10 is typically 20 to 30% too narrow, by our tests."], "structure": {"cell": {"a": 8.135, "b": 5.359, "c": 7.87, "beta": 88.37}, "sites": [["In", "4e", 0.1379, 0.2276, 0.3238], ["Te", "4e", 0.2974, 0.706, 0.1359], ["O", "4e", 0.0988, 0.5994, 0.668], ["O", "4e", 0.161, 0.0766, 0.5695], ["O", "4e", 0.2707, 0.5656, 0.3576], ["F", "4e", 0.3777, 0.051, 0.2781]], "relaxed_in": "r²SCAN+rVV10", "starting_structure": "a measured one from the Crystallography Open Database"}, "values": {"electron_frohlich_coupling": 3.13, "electron_polaron_binding_meV": 180, "electron_polaron_mass_m_e": 2.8, "hole_frohlich_coupling": 6.08, "hole_polaron_binding_meV": null, "hole_polaron_mass_m_e": null, "mean_longitudinal_polar_phonon_meV": 55}, "ground_state": {"method": "r²SCAN+rVV10", "program": "dft", "energy_above_hull_meV_per_atom": 0, "magnetic_order": "none"}, "notes_on_the_results": {"notes": ["ε∞ is 3.76 and ε₀ is 10.9, and 1/ε∞ − 1/ε₀, as a mean over directions, is 0.171. The longitudinal polar modes that screen most lie between 26 and 90 meV. One mean stands for them only roughly.", "Electrons, at a point near k = (0.5, 0.19, 0): the conductivity mass is 1.4, and α uses ⟨√m⟩² = 1.2. Summed over the polar modes, α is 3.13, and with a mean phonon of 55 meV the length √(ħ/2mω) is 7.5 Å. The polaron is bound by 180 meV, and its mass is 2.8.", "Holes, at Γ: the conductivity mass is 4.6, and α uses ⟨√m⟩² = 4.7. Summed over the polar modes, α is 6.08, and with a mean phonon of 55 meV the length √(ħ/2mω) is 3.8 Å. The polaron is bound by 376 meV, and its mass is 40. With the band's anisotropy, the coupling adds to the polaron's mass, to first order, as α = 7.00 would in a round band. By direction and band, the masses run from about 1.8 to 8.4 or more, so one mass stands for them only roughly. The polaron's binding and mass count as no value, since so strongly coupled a carrier may well trap itself and hop, which a large polaron's model doesn't describe.", "Each band within 0.12 eV of an edge is calculated out to 0.4 Å⁻¹ from it, and interpolated smoothly between the calculated directions. The conductivity mass is from the carriers' mean squared speed in those bands, by Boltzmann's weights. Their kT is set to two fifths of the phonons' energy, so that a parabolic band's current would be carried at that energy.", "For the coupling and the range of masses, a band is taken as a parabola in each direction, which understates α and the polaron's mass where it flattens further out. Where it doesn't reach the phonons' energy, the parabola is fitted where it comes nearest to that, and is rough. In the coupling, a split-off band counts by its Boltzmann factor at 300 K, or is left out if it's over 0.04 eV away and flat in some direction. A polaron's mass is the conductivity mass times the factor that Feynman's whole solution gives for the ellipsoid that best fits its band."]}, "run_times": {"this_property": ["r²SCAN+rVV10 finite-difference Γ-point phonons with their ground state (24 atoms, 24 k-points): 2.4 min on 16 vCPUs (AMD EPYC).", "r²SCAN DFPT permittivity and Born charges with their ground state (24 atoms, 24 k-points, further k-points of its own for the field's response): 19 s on 16 vCPUs (AMD EPYC).", "r²SCAN+rVV10 single point with band energies, 2 runs (24 atoms, 24 k-points): 17 s (bands at 105 k-points) and 22 s (bands at 197 k-points) on 16 vCPUs (AMD EPYC).", "r²SCAN+rVV10 single point with band energies (24 atoms, 24 k-points, bands at 1 k-point): 14 s on 4 vCPUs (AMD EPYC).", "Together these used 55 vCPU-minutes."]}}